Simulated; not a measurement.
{"formula": "NdRh3C", "space_group": "Pm-3m", "property": "optical response and colour of a metal", "method": {"name": "r²SCAN", "program": "our DFT code", "known_error": "In our tests on 21 metals, its reflectance near 633 nm missed the measured one by 4 percentage points in the median, but by 19 to 28 in copper, TiN and AuAl₂, and in an earlier test by 38 in VN."}, "notes": ["The spectrum is that of independent particles, without local fields or spin–orbit coupling. The free electrons' damping isn't calculated, but taken as 0.1 eV. The transitions between bands are smeared by 0.1 eV, and their lifetimes, which would smooth peaks and dips, are left out.", "A reflectance is a flat surface's at normal incidence, and the colour is that of its mirror reflection in daylight. They and ε are means over polarisations. The film is free-standing and has that mean ε, and the sunlight is AM1.5G. The sphere is far smaller than the wavelength, and a value for a range is a mean over photon energy. The dip is the lowest clear local minimum from 390 to 750 nm, and its place is only rough.", "The 4f electrons of Nd are held in the core, so every transition from or to them is missing.", "The lowest plasmon is taken as the first energy at which ε₁ rises through zero with an ε₂ under 2, or under 5 if that zero is sharp. The strongest peak of energy loss can lie far higher.", "The remaining notes are on the crystal's structure and ground state.", "Nd is calculated as trivalent, with its 4f electrons held in the core, so their moment and levels are left out. Its PAW file is pslibrary's, regenerated with an added f projector that was set by agreement with VASP."], "structure": {"cell": {"a": 4.204}, "sites": [["Nd", "1a", 0, 0, 0], ["Rh", "3c", 0, 0.5, 0.5], ["C", "1b", 0.5, 0.5, 0.5]], "relaxed_in": "r²SCAN", "starting_structure": "a calculated one from the Materials Project"}, "values": {"unscreened_plasma_energy_of_free_electrons_eV": 2.64, "lowest_plasmon_eV": 7.38, "interband_onset_eV": null, "reflectance_percent": {"450 nm": 52, "550 nm": 54, "633 nm": 49, "650 nm": 49}, "permittivity_at_633_nm": {"ε1": 16, "ε2": 20}, "dip_in_reflectance": {"wavelength_nm": 690, "reflectance_percent": 49}, "interband_ε2": {"0.5 eV": 18, "0.75 eV": 22, "1 eV": 23, "1.25 eV": 22, "1.5 eV": 20, "2 eV": 21, "3 eV": 17, "5 eV": 11}, "colour_CIELAB": {"L*": 78, "a*": -6, "b*": 2, "C*": 6}, "sunlight_absorbed_by_an_opaque_piece_percent": 49, "daylight_through_a_10_nm_film_percent": 16, "absorption_of_a_small_sphere_in_water_um2_per_um3": {"400 to 700 nm": 10, "700 to 1350 nm": 3.7}, "mean_interband_ε2_from_800_to_2500_nm": 22}, "ground_state": {"method": "r²SCAN", "program": "our DFT code", "energy_above_hull_meV_per_atom": 0, "magnetic_order_without_4f_moments": "none"}, "notes_on_the_results": {"notes": ["The mean ε₁ first rises through zero at 0.38 eV, but with an ε₂ of 24 that is too damped to count as a plasmon. The lowest zero that is sharp, or has little loss, is the plasmon at 7.38 eV.", "Up to 8 eV, the mean ε₂ of the transitions between bands has local peaks of 25 at 1.1 eV, 30 at 2.3 eV and 20 at 4.4 eV. It is already over 1 at 0.3 eV, the lowest energy that is looked at, so no onset is given. A clear window, in which it stays under 1 just above the plasmon, is looked for only where the plasmon lies under 5 eV.", "Between 0.5 and 5 eV, a small sphere of it in water absorbs with its most prominent peak at 4.04 eV, where its cross-section for each volume is 26 μm² per μm³ and ε is 2.8 + 14i. By 5 eV that cross-section has risen further, to 48. The sphere's plasmon needs ε₁ near −3.5 and a small ε₂."]}, "run_times": {"this_property": ["Our DFT code, r²SCAN single point with independent-particle optics (5 atoms, 864 k-points, 44 empty bands): 1.8 min on 4 vCPUs (AMD EPYC)."]}}